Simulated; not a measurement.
{"formula": "Cu2ZnO3", "space_group": "Pmmn", "property": "altermagnetism and spin splitting", "method": {"name": "r²SCAN+U (U = 3 eV on Cu)", "program": "dft", "known_error": "Its classing of a given order agreed with a second analysis for all 137 antiferromagnets in our tests, so it is as sure as the calculated order and structure."}, "notes": ["The remaining notes are on the crystal's structure and ground state.", "In our tests on ten oxides and oxychlorides of divalent Cu, the gap in r²SCAN with a U missed measured ones by 0.4 eV on average, and was from 1.0 too narrow to 0.4 too wide.", "r²SCAN+U can choose the wrong magnetic order, or give one to a crystal that really has none."], "values": {"is_altermagnet": false, "largest_spin_moment_within_a_sphere_μB": 0.63, "best_other_order_less_best_altermagnet_meV_per_magnetic_atom": -60}, "structure": {"origin_choice": 2, "cell": {"a": 3.928, "b": 9.493, "c": 3.275}, "sites": [["Cu", "4e", 0.25, 0.5853, 0.1854], ["Zn", "2a", 0.25, 0.25, 0.3192], ["O", "2b", 0.25, 0.75, 0.5326], ["O", "4e", 0.25, 0.0912, 0.8796]], "relaxed_in": "r²SCAN+U (U = 3 eV on Cu)", "starting_structure": "a calculated one from the Open Quantum Materials Database"}, "ground_state": {"method": "r²SCAN+U", "program": "dft", "energy_above_hull_meV_per_atom": 52, "magnetic_order": "antiferromagnetic"}, "notes_on_the_results": {"notes": ["In the calculated order, spins are opposed in half of the Cu–Cu pairs at 2.82 Å and in none at 3.13 Å. The real crystal's pattern can be another.", "It isn't an altermagnet, since a translation takes one spin's atoms to the other's, which makes the two spins' bands the same at every k-point. Of the orders that were searched, the best altermagnet lies 60 meV per Cu higher. That compares the best order of each sort on the structure and k-points of the search's rougher runs, and so leaves out what each gains by relaxing."]}}